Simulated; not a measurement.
{"material": "amorphous SiO₂/largely crystalline HfO₂ with an oxide layer of 75% La and 25% B", "family": "dipole layers between amorphous silica and largely crystalline hafnia", "design": {"dopant": "B", "codopant": "La", "share": 75}, "added_cations_1e14_per_cm2": {"B": 1.81, "La": 5.44}, "method": "Learned potentials made this structure. NEP89 quenched the two films, and PET-MAD relaxed them, and then, with every mass set to 25 u, melted the middle of the stack at 5000 K, held it at 3200 K for 4.5 ps, cooled it to 1400 K in 9 ps and then to 100 K, and relaxed it. r²SCAN at 500 eV (PAW, Γ point, dipole correction) then relaxed it for up to 12 steps, towards 0.12 eV/Å. Atoms tagged 0 stayed where the potentials put them, and those tagged 2 moved as one body. The undoped stacks' and crystalline oxides' values were calculated beforehand in the DFT code, with the same PAW files. A threshold shift is the vacuum step of a blank, which is the same stack with a layer of HfO₂, less this stack's.", "check_against_measurements": "This method missed its check: for six elements, differences between mean shifts were 0.32 V off, where 0.25 was allowed and predicting no change gives 0.44. That supports a large change's direction, and not its size. The other quantities are unchecked.", "limits": "There is no silicon channel, gate metal or fixed charge, and the layer was put at the interface by hand. The potentials have no explicit long-range electrostatics. PET-MAD's energies favour large dipoles more than r²SCAN's do, so it probably exaggerates differences between layers. The slab's free faces can set its gap. The melt's height is fixed by an assumed volume for each oxide, which the added thickness mostly repeats.", "note": "This is one small glass. Its step scatters from glass to glass by 0.6 to 1.2 V, depending on the layer, so only the mean of many is a prediction. A state's shares are as the DFT code divides it among the atoms, and another division would give other shares.", "zero_of_the_shifts": "The blank only adds HfO₂ to HfO₂, which should shift nothing, yet its vacuum step lies 0.26 ± 0.05 V from that of the stack with no layer, for an unknown cause. So the zero of these shifts is unsure by about that much, and those from the blank were mostly more negative than the measured ones.", "threshold_shift_of_all_cells_V": {"mean": -0.609, "standard_error": 0.068, "cells": 127, "mean_from_the_stack_with_no_layer": -0.345}, "r2SCAN": {"vacuum_step_hafnia_less_silica_eV": -0.894, "slab_gap_eV": 4.346, "highest_filled_state_shares": {"O": 0.95, "Si": 0.0, "Hf": 0.03, "B": 0.0, "La": 0.02}, "lowest_empty_state_shares": {"O": 0.5, "Si": 0.02, "Hf": 0.05, "B": 0.01, "La": 0.42}, "threshold_shift_V": -0.766, "largest_force_left_eV_per_angstrom": 0.093, "dopants": {"B": {"effective_coordination_number": 2.94, "oxygen_bond_angstrom": 1.37, "share_of_its_oxygens_on_Si": 0.33, "share_of_its_oxygens_on_Hf": 0.0}, "La": {"effective_coordination_number": 4.88, "oxygen_bond_angstrom": 2.378, "share_of_its_oxygens_on_Si": 0.28, "share_of_its_oxygens_on_Hf": 0.44}}, "Si_O_Si_bridges": 45, "oxygens_on_one_Si": 6, "O_O_bonds": 0}, "structure_from_the_learned_potentials": {"cell_angstrom": [10.5, 10.5, 29.0], "elements": "O O O O O O Si O O O O Si O Si O O O O O O Si Si O O O Si O O Si Si O O Si O O O Si Si O O O Si O Si O Si O O O O O Si Si Si O O Si Si O Si O Si O Si O O O Si O O O Si O Hf Hf O O Hf O Hf Hf O O Hf O O Hf O O O O O Hf Hf Hf O O O O O O Hf O Hf O O O Hf O Hf O Hf Hf Hf O O Hf O O O O O O Hf O O O O O O O O Hf O O O Hf Hf O O Hf Hf O O O O O B O O O La O La O O B O O La O La La La", "tags": "01110010100100101010101110010100001011001011010001100111001001001101110112221122112222222111111122212222122211122111112121111222112112212122211111111111111111111111", "positions_angstrom": [[5.513, 0.102, 5.385], [9.629, 0.501, 9.527], [0.051, 7.13, 11.811], [6.351, 0.248, 9.908], [1.048, 9.253, 6.148], [4.401, 6.578, 8.273], [4.382, 3.632, 9.547], [0.268, 1.223, 5.344], [7.402, 1.705, 11.771], [9.171, 1.807, 7.33], [7.974, 6.078, 5.216], [5.962, 1.272, 11.116], [6.774, 4.021, 6.194], [9.333, 6.546, 7.957], [6.795, 8.366, 12.921], [2.059, 8.61, 8.462], [9.04, 8.655, 10.446], [5.366, 3.629, 8.275], [9.472, 6.298, 9.526], [2.837, 3.448, 8.835], [4.878, 7.866, 9.227], [8.251, 4.642, 5.994], [4.248, 4.899, 10.546], [7.966, 6.529, 11.679], [0.558, 10.112, 14.834], [6.03, 10.327, 8.399], [4.247, 4.987, 6.231], [8.729, 1.283, 14.163], [10.263, 1.562, 8.482], [2.398, 9.653, 9.69], [8.074, 7.434, 7.403], [4.642, 2.486, 5.976], [9.298, 1.867, 5.71], [9.106, 3.44, 5.272], [1.313, 2.658, 13.974], [2.879, 0.58, 5.884], [8.814, 1.485, 12.566], [1.217, 6.308, 12.61], [4.71, 0.629, 7.858], [7.489, 8.835, 5.289], [5.621, 1.807, 14.087], [4.408, 0.924, 6.268], [1.086, 9.519, 10.695], [0.879, 3.165, 12.531], [7.22, 0.104, 7.345], [4.008, 5.414, 12.081], [5.75, 8.758, 8.162], [9.016, 5.047, 7.383], [2.831, 7.26, 6.328], [9.872, 2.635, 12.148], [2.58, 0.802, 9.726], [1.318, 0.357, 6.264], [1.547, 7.996, 7.055], [1.993, 2.369, 9.788], [2.732, 6.497, 12.018], [1.951, 2.733, 11.367], [7.268, 7.373, 5.969], [4.265, 6.544, 6.651], [7.424, 4.536, 18.364], [5.257, 3.793, 6.663], [1.049, 0.831, 7.801], [6.459, 7.147, 11.886], [5.643, 7.14, 6.009], [7.098, 10.354, 5.733], [5.04, 2.47, 10.502], [3.82, 8.887, 10.031], [0.276, 7.023, 7.337], [9.999, 9.936, 10.662], [5.904, 7.454, 10.399], [0.459, 2.723, 9.315], [8.124, 0.929, 5.072], [9.241, 7.106, 10.876], [2.225, 8.151, 16.455], [0.43, 1.872, 23.498], [0.431, 7.127, 23.496], [5.683, 3.025, 23.919], [7.43, 10.092, 18.11], [5.487, 3.605, 18.366], [9.185, 8.276, 23.921], [9.182, 9.712, 22.392], [2.28, 8.688, 18.45], [2.183, 9.989, 20.169], [2.176, 8.274, 23.922], [7.43, 7.128, 23.501], [7.43, 0.622, 21.911], [3.93, 0.622, 21.909], [2.181, 4.461, 22.399], [5.681, 8.276, 23.928], [9.181, 5.834, 23.869], [5.632, 4.736, 20.235], [5.913, 1.93, 19.467], [0.517, 7.483, 18.292], [5.693, 8.656, 18.676], [2.165, 3.502, 18.514], [7.487, 0.667, 19.832], [9.197, 4.734, 20.285], [7.434, 3.349, 22.104], [3.931, 5.874, 21.914], [0.434, 5.865, 21.916], [5.71, 9.969, 20.26], [0.432, 3.339, 22.107], [3.93, 7.125, 23.5], [5.678, 0.584, 23.866], [2.18, 9.71, 22.391], [4.062, 7.541, 18.292], [0.431, 8.589, 22.098], [2.184, 5.832, 23.87], [5.682, 4.465, 22.395], [5.388, 6.156, 12.547], [3.901, 0.9, 19.699], [9.15, 7.231, 19.869], [5.68, 9.713, 22.397], [9.185, 4.463, 22.398], [7.421, 6.062, 19.78], [9.411, 7.937, 16.327], [0.412, 10.024, 18.152], [0.448, 0.8, 19.72], [5.718, 7.266, 20.155], [2.179, 3.021, 23.927], [4.883, 8.617, 14.374], [3.931, 3.348, 22.11], [2.131, 4.738, 20.224], [2.222, 7.275, 20.006], [3.946, 6.155, 19.827], [2.164, 1.975, 20.018], [9.18, 0.582, 23.865], [3.932, 8.596, 22.111], [0.43, 0.615, 21.913], [0.298, 4.878, 18.254], [9.022, 1.97, 19.739], [7.43, 5.875, 21.917], [9.194, 9.935, 20.203], [9.185, 8.569, 18.262], [9.181, 3.024, 23.924], [5.679, 5.834, 23.869], [0.501, 2.268, 18.21], [7.431, 1.878, 23.494], [0.425, 6.152, 19.869], [7.43, 8.596, 22.11], [2.18, 0.58, 23.863], [3.93, 1.874, 23.495], [9.236, 3.518, 18.479], [3.997, 10.032, 18.24], [5.718, 3.175, 16.462], [8.802, 2.608, 16.739], [7.027, 9.555, 14.923], [9.522, 0.039, 12.096], [6.159, 8.86, 14.119], [0.745, 4.784, 12.552], [1.937, 3.788, 16.464], [3.865, 4.855, 18.263], [0.854, 6.319, 16.302], [3.68, 4.332, 13.182], [2.668, 9.072, 14.426], [7.315, 7.5, 18.215], [3.786, 2.307, 18.175], [4.728, 0.988, 13.467], [5.024, 0.493, 12.194], [3.531, 0.774, 14.088], [3.705, 3.122, 15.037], [1.143, 7.018, 14.061], [6.998, 1.323, 15.866], [0.301, 1.693, 15.806], [9.258, 8.958, 14.284]]}, "structure_after_r2SCAN": {"cell_angstrom": [10.5, 10.5, 29.0], "elements": "O O O O O O Si O O O O Si O Si O O O O O O Si Si O O O Si O O Si Si O O Si O O O Si Si O O O Si O Si O Si O O O O O Si Si Si O O Si Si O Si O Si O Si O O O Si O O O Si O Hf Hf O O Hf O Hf Hf O O Hf O O Hf O O O O O Hf Hf Hf O O O O O O Hf O Hf O O O Hf O Hf O Hf Hf Hf O O Hf O O O O O O Hf O O O O O O O O Hf O O O Hf Hf O O Hf Hf O O O O O B O O O La O La O O B O O La O La La La", "tags": "01110010100100101010101110010100001011001011010001100111001001001101110112221122112222222111111122212222122211122111112121111222112112212122211111111111111111111111", "positions_angstrom": [[5.513, 0.102, 5.385], [9.634, 0.493, 9.521], [0.013, 7.085, 11.806], [6.37, 0.239, 9.899], [1.048, 9.253, 6.148], [4.401, 6.578, 8.273], [4.384, 3.613, 9.554], [0.268, 1.223, 5.344], [7.396, 1.662, 11.79], [9.171, 1.807, 7.33], [7.974, 6.078, 5.216], [5.962, 1.241, 11.116], [6.774, 4.021, 6.194], [9.333, 6.546, 7.957], [6.771, 8.34, 12.911], [2.059, 8.61, 8.462], [9.029, 8.622, 10.405], [5.366, 3.629, 8.275], [9.459, 6.264, 9.521], [2.837, 3.448, 8.835], [4.87, 7.87, 9.224], [8.251, 4.642, 5.994], [4.233, 4.87, 10.565], [7.932, 6.503, 11.662], [0.58, 9.971, 14.865], [6.03, 10.327, 8.399], [4.247, 4.987, 6.231], [8.74, 1.222, 14.159], [10.263, 1.562, 8.482], [2.388, 9.651, 9.694], [8.074, 7.434, 7.403], [4.642, 2.486, 5.976], [9.298, 1.867, 5.71], [9.106, 3.44, 5.272], [1.304, 2.551, 13.943], [2.879, 0.58, 5.884], [8.814, 1.42, 12.564], [1.162, 6.257, 12.623], [4.71, 0.629, 7.858], [7.489, 8.835, 5.289], [5.572, 1.661, 14.086], [4.408, 0.924, 6.268], [1.069, 9.489, 10.679], [0.856, 3.117, 12.53], [7.22, 0.104, 7.345], [3.974, 5.377, 12.101], [5.75, 8.758, 8.162], [9.016, 5.047, 7.383], [2.831, 7.26, 6.328], [9.863, 2.572, 12.12], [2.557, 0.802, 9.738], [1.318, 0.357, 6.264], [1.547, 7.996, 7.055], [1.984, 2.377, 9.784], [2.678, 6.442, 12.036], [1.94, 2.766, 11.353], [7.268, 7.373, 5.969], [4.265, 6.544, 6.651], [7.361, 4.264, 18.409], [5.257, 3.793, 6.663], [1.049, 0.831, 7.801], [6.429, 7.131, 11.878], [5.643, 7.14, 6.009], [7.098, 10.354, 5.733], [5.057, 2.455, 10.505], [3.814, 8.89, 10.029], [0.276, 7.023, 7.337], [9.984, 9.905, 10.643], [5.893, 7.449, 10.39], [0.453, 2.732, 9.299], [8.124, 0.929, 5.072], [9.209, 7.079, 10.862], [2.174, 7.897, 16.498], [0.363, 1.582, 23.519], [0.364, 6.837, 23.518], [5.616, 2.735, 23.941], [7.383, 9.83, 18.122], [5.421, 3.337, 18.416], [9.117, 7.987, 23.942], [9.114, 9.422, 22.414], [2.212, 8.412, 18.506], [2.125, 9.71, 20.199], [2.109, 7.984, 23.944], [7.363, 6.838, 23.523], [7.363, 0.333, 21.933], [3.863, 0.333, 21.931], [2.114, 4.171, 22.421], [5.614, 7.986, 23.95], [9.114, 5.544, 23.891], [5.555, 4.456, 20.261], [5.872, 1.654, 19.493], [0.446, 7.225, 18.335], [5.63, 8.368, 18.69], [2.113, 3.208, 18.55], [7.419, 0.383, 19.859], [9.151, 4.456, 20.306], [7.367, 3.059, 22.126], [3.864, 5.584, 21.936], [0.367, 5.576, 21.938], [5.642, 9.682, 20.275], [0.365, 3.05, 22.129], [3.863, 6.835, 23.522], [5.611, 0.295, 23.888], [2.113, 9.42, 22.412], [3.996, 7.266, 18.329], [0.364, 8.3, 22.119], [2.116, 5.542, 23.892], [5.615, 4.175, 22.417], [5.345, 6.153, 12.539], [3.848, 0.611, 19.731], [9.082, 6.954, 19.897], [5.613, 9.423, 22.418], [9.117, 4.173, 22.42], [7.359, 5.793, 19.802], [9.396, 7.743, 16.332], [0.351, 9.754, 18.196], [0.377, 0.527, 19.75], [5.66, 6.987, 20.171], [2.112, 2.732, 23.949], [4.941, 8.537, 14.475], [3.864, 3.058, 22.132], [2.059, 4.454, 20.245], [2.154, 6.994, 20.043], [3.879, 5.874, 19.851], [2.102, 1.69, 20.048], [9.113, 0.292, 23.886], [3.865, 8.306, 22.133], [0.363, 0.326, 21.934], [0.239, 4.62, 18.242], [8.946, 1.686, 19.758], [7.363, 5.585, 21.938], [9.124, 9.642, 20.219], [9.116, 8.32, 18.311], [9.114, 2.734, 23.946], [5.612, 5.544, 23.89], [0.426, 2.009, 18.264], [7.364, 1.589, 23.515], [0.36, 5.868, 19.889], [7.363, 8.306, 22.132], [2.112, 0.29, 23.885], [3.863, 1.585, 23.517], [9.185, 3.253, 18.526], [3.926, 9.762, 18.256], [5.642, 2.954, 16.5], [8.762, 2.414, 16.75], [7.121, 9.418, 14.949], [9.507, -0.026, 12.089], [6.207, 8.77, 14.16], [0.676, 4.735, 12.622], [1.894, 3.413, 16.488], [3.798, 4.582, 18.282], [0.728, 6.149, 16.312], [3.653, 4.322, 13.229], [2.7, 8.907, 14.515], [7.26, 7.227, 18.231], [3.745, 2.031, 18.24], [4.69, 0.857, 13.429], [5.003, 0.425, 12.143], [3.493, 0.611, 14.036], [3.69, 2.979, 15.032], [1.053, 6.979, 14.068], [6.988, 1.182, 15.858], [0.282, 1.579, 15.801], [9.318, 8.803, 14.277]]}, "run_times": ["melt and quench of 2 cells with the learned potential PET-MAD, 64 runs (164 atoms): 2,073 to 5,187 s each on 4 vCPUs (AMD EPYC, Intel Xeon).", "r²SCAN relaxation, 127 runs (164 atoms): 141 to 1,256 s each on 16 vCPUs (AMD EPYC, Intel Xeon).", "HSE06 single point, 4 runs (164 atoms): 614 to 1,033 s each on 16 vCPUs (Intel Xeon)."]}